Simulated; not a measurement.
{"reaction": "In(dmae)3 → In(dmae)2 + dmae", "what": "Loss of dmae from tris(2-dimethylaminoethoxo)indium as a radical, in the gas", "ligands": {"dmae": "2-dimethylaminoethoxo"}, "about": "Each species is calculated as one uncharged molecule in vacuum, in its lowest form found, whatever its form in a real solid, liquid or vapour. Molecules are chosen to fill series, and some have never been made.", "series": ["Loss of dmae from M(dmae)3 as a radical, in the gas", "Loss of X from InX3 as a radical, in the gas", "Loss of dmae from In(dmae)Z2 as a radical, in the gas"], "method": {"program": "The DFT code, in Gaussian basis sets, with all electrons and scalar relativity (X2C).", "structures": "Shapes, conformers and spins were searched with the learned potential OrbMol-v2. The lowest few of each spin were then relaxed in PBE0-D3(BJ), which also gave the harmonic vibrations. That used x2c-TZVPPall on C and H, and the energies' basis on other atoms.", "energies": "Single points on those structures, each with a search for lower electronic states, in x2c-TZVPPall (quadruple zeta from K on) with added diffuse functions, and with no counterpoise correction. Open shells are unrestricted, and so is a singlet where that lowers it. Each species has the spin that is lowest in ωB97M-V, which is the main method. ωB97M(2) is a double hybrid.", "thermal_terms": "An ideal gas at 1 bar, of rigid rotors with PBE0-D3(BJ)'s unscaled harmonic vibrations. The entropy of modes under about 100 cm⁻¹ is damped by Grimme's formula. Only one conformer counts, so entropies and free energies of floppy molecules are rough. All the methods share these terms, and the spin–orbit shift.", "charges_and_bond_orders": "Intrinsic charges and spin populations come from the DFT code's own form of intrinsic atomic orbitals, and bond orders are Wiberg–Mayer indices in similar orbitals.", "spin_orbit_coupling": "Its shift is that of self-consistent two-component PBE0, in a triple-zeta basis with spin–orbit core potentials on heavy atoms. A light degenerate radical has its first-order lowering instead, and a free F, Cl or Br atom has its hydride's shift plus that lowering (an atom's from the DFT code's built-in PBE atom)."}, "check_against_measurements": "This reaction counts as unchecked, as the check had too few cases like it. On 36 measured main-group bond enthalpies (nearly all to H, halogens or alkyls, and none of them to Ga or In), ωB97M-V is off by a mean of 10 kJ/mol (3.1%), and passes the marks that were set beforehand.", "check_of_the_search": "Of 139 random reactions that were searched again, with 2.5 times the effort and other random starts, 0 of 263 species and 2 of 32 saddles came out over 4 kJ/mol lower. The largest fall in a barrier was 41 kJ/mol (13%). The reaction enthalpies moved by a mean of 0.1 kJ/mol (0.04%). That leaves out 1 whose repeat hadn't ended.", "products_less_reactants": {"enthalpy_at_298_K_kJ_per_mol": {"ωB97M-V": 349.2, "PBE0-D3(BJ)": 312.8, "r²SCAN-D4": 296.3, "ωB97M(2)": 351.2}, "agreement": "The 4 values agree on its sign. They span 55 kJ/mol, or 16% of ωB97M-V's.", "its_parts_kJ_per_mol": {"ωB97M-V electronic energy": 362.3, "spin–orbit shift": -0.1, "PBE0-D3(BJ) zero-point energy": -14.8, "heating to 298 K": 1.8}, "PBE0-D3(BJ)_entropy_at_298_K_J_per_mol_K": 225, "ωB97M-V_Gibbs_energy_at_1_bar_kJ_per_mol": {"298 K": 282, "500 K": 235, "700 K": 187}, "D3(BJ)_dispersion's_part_of_PBE0's_value_kJ_per_mol": 36.7}, "the_broken_bond_in_PBE0-D3(BJ)": {"ligand": "dmae", "binds": "by 2 of its 2 possible donor atoms", "distances_Å": {"In–O": 2.046, "In–N": 2.612}, "sum_of_those_bonds'_orders": 0.83, "ligand's_intrinsic_charge_e": -0.39, "ligand's_Bader_charge_e": -0.63, "electronic_energy_to_part_the_unrelaxed_fragments_kJ_per_mol": 365, "their_relaxation_afterwards_kJ_per_mol": {"the rest": -9, "the ligand": -31}}, "ceilings_on_the_rate": {"method": "A rough ceiling, as no path was searched: the equilibrium constant, times the rate at which the two products would rejoin if every collision of hard spheres 5 Å across did so, and at most kT/h. A barrier to rejoining, a change of spin or the need to line up makes the real rate lower, perhaps by powers of ten. It's the forward rate alone, in the high-pressure limit, so a small molecule at a reactor's pressure can be far slower, and a surface far faster. The rates aren't checked against measurements, and an error of 10 kJ/mol changes one 8-fold at 300 °C. The methods share their entropies, whose error can be tenfold too, and isn't in the spread.", "200 °C": {"log10_of_the_rate_per_s": {"ωB97M-V": -16.9, "PBE0-D3(BJ)": -12.9, "r²SCAN-D4": -11.1, "ωB97M(2)": -17.2}, "spread_across_methods_in_powers_of_ten": 6.1, "in_ωB97M-V": {"set_by": "the products' parting", "ΔH_kJ_per_mol": 348, "log10_of_the_prefactor_of_exp(−ΔH/RT)_per_s": 21.5}}, "300 °C": {"log10_of_the_rate_per_s": {"ωB97M-V": -10.2, "PBE0-D3(BJ)": -6.9, "r²SCAN-D4": -5.4, "ωB97M(2)": -10.4}, "spread_across_methods_in_powers_of_ten": 5.0, "in_ωB97M-V": {"set_by": "the products' parting", "ΔH_kJ_per_mol": 347, "log10_of_the_prefactor_of_exp(−ΔH/RT)_per_s": 21.4}}, "400 °C": {"log10_of_the_rate_per_s": {"ωB97M-V": -5.4, "PBE0-D3(BJ)": -2.6, "r²SCAN-D4": -1.3, "ωB97M(2)": -5.6}, "spread_across_methods_in_powers_of_ten": 4.3, "in_ωB97M-V": {"set_by": "the products' parting", "ΔH_kJ_per_mol": 346, "log10_of_the_prefactor_of_exp(−ΔH/RT)_per_s": 21.4}}}, "species": [{"species": "In(dmae)3", "name": "tris(2-dimethylaminoethoxo)indium", "formula": "C12H30InN3O3", "spin": "singlet", "starts_relaxed": {"by the learned potential": 32, "by DFT, until clearly higher": 3}, "in_PBE0-D3(BJ)": {"bonds_to_the_centre": [{"ligand": "dmae", "count": 1, "binds": "by 2 of its 2 possible donor atoms", "distances_Å": {"In–O": 2.046, "In–N": 2.612}, "sum_of_those_bonds'_orders": 0.83, "ligand's_intrinsic_charge_e": -0.39}, {"ligand": "dmae", "count": 1, "binds": "by 2 of its 2 possible donor atoms", "distances_Å": {"In–O": 2.064, "In–N": 2.443}, "sum_of_those_bonds'_orders": 0.85, "ligand's_intrinsic_charge_e": -0.38}, {"ligand": "dmae", "count": 1, "binds": "by 2 of its 2 possible donor atoms", "distances_Å": {"In–O": 2.077, "In–N": 2.454}, "sum_of_those_bonds'_orders": 0.84, "ligand's_intrinsic_charge_e": -0.37}], "angles_degrees": {"N–In–N": [93, 109, 152], "N–In–O": [74, 78, 82, 91, 98, 104, 166], "O–In–O": [99, 108, 152]}, "centre's_charge_e": {"intrinsic": 1.15, "Bader": 1.88}, "dipole_moment_D": 3.23, "highest_filled_level_eV": -6.14, "orbital_gap_eV": 5.85, "zero_point_energy_kJ_per_mol": 1141.5, "entropy_at_298_K_J_per_mol_K": 663, "strongest_harmonic_infrared_bands_[cm⁻¹,km/mol]": [[1154, 150], [1166, 279], [2913, 224], [2990, 397], [3001, 355]], "atoms_Å": "In 0.000 0.000 0.000; O -1.494 -1.259 -0.607; C -1.252 -2.595 -0.829; C 0.070 -2.842 -1.546; N 1.167 -2.175 -0.855; C 1.547 -2.880 0.358; C 2.339 -2.036 -1.697; H -2.045 -3.025 -1.459; H -1.268 -3.181 0.109; H 0.264 -3.921 -1.655; H 0.003 -2.412 -2.548; H 1.997 -3.856 0.123; H 2.267 -2.274 0.908; H 0.675 -3.051 0.984; H 2.801 -3.012 -1.908; H 2.063 -1.585 -2.649; H 3.070 -1.399 -1.196; O 1.884 0.341 0.771; C 1.962 0.547 2.137; C 0.610 0.831 2.788; N -0.385 -0.175 2.406; C -1.743 0.266 2.714; C -0.132 -1.448 3.062; H 2.431 -0.319 2.640; H 2.608 1.408 2.367; H 0.712 0.884 3.882; H 0.236 1.790 2.424; H -1.940 1.202 2.197; H -2.450 -0.482 2.351; H -1.876 0.387 3.798; H 0.885 -1.781 2.874; H -0.828 -2.198 2.685; H -0.272 -1.360 4.149; O -1.126 1.730 0.229; C -1.275 2.494 -0.905; C 0.037 2.598 -1.662; N 0.567 1.273 -2.019; C 1.995 1.396 -2.294; C -0.139 0.730 -3.173; H -1.582 3.520 -0.650; H -2.062 2.101 -1.575; H -0.056 3.215 -2.569; H 0.768 3.066 -1.000; H 2.517 1.637 -1.368; H 2.387 0.457 -2.675; H 2.183 2.177 -3.043; H 0.275 -0.245 -3.432; H -0.044 1.394 -4.043; H -1.193 0.593 -2.938"}}, {"species": "In(dmae)2", "name": "bis(2-dimethylaminoethoxo)indium", "formula": "C8H20InN2O2", "spin": "doublet", "⟨S²⟩_in_ωB97M-V": 0.753, "starts_relaxed": {"by the learned potential": 32, "by DFT, until clearly higher": 3}, "in_PBE0-D3(BJ)": {"bonds_to_the_centre": [{"ligand": "dmae", "count": 2, "binds": "by 2 of its 2 possible donor atoms", "distances_Å": {"In–O": 2.079, "In–N": 2.451}, "sum_of_those_bonds'_orders": 0.93, "ligand's_intrinsic_charge_e": -0.36}], "angles_degrees": {"N–In–N": [153], "N–In–O": [78, 86], "O–In–O": [108]}, "centre's_charge_e": {"intrinsic": 0.72, "Bader": 1.22}, "centre's_intrinsic_spin_population": 0.74, "dipole_moment_D": 0.75, "highest_filled_level_eV": -4.84, "orbital_gap_eV": 2.66, "zero_point_energy_kJ_per_mol": 758.4, "entropy_at_298_K_J_per_mol_K": 533, "strongest_harmonic_infrared_bands_[cm⁻¹,km/mol]": [[976, 98], [1152, 274], [2931, 239], [2987, 216], [2999, 390]], "atoms_Å": "In 0.000 0.000 0.000; O 1.037 -0.816 -1.606; C 1.269 -2.176 -1.560; C 0.227 -2.927 -0.737; N 0.095 -2.371 0.611; C -1.133 -2.819 1.253; C 1.252 -2.672 1.438; H 2.277 -2.406 -1.174; H 1.234 -2.605 -2.573; H -0.747 -2.814 -1.220; H 0.469 -4.000 -0.687; H -1.211 -2.369 2.244; H -1.147 -3.912 1.365; H -1.986 -2.491 0.661; H 2.159 -2.283 0.976; H 1.136 -2.201 2.414; H 1.367 -3.756 1.580; O -2.031 -0.302 -0.318; C -2.666 0.605 -1.144; C -1.721 1.249 -2.155; N -0.558 1.854 -1.503; C -0.912 3.059 -0.771; C 0.509 2.119 -2.458; H -3.454 0.107 -1.728; H -3.178 1.395 -0.566; H -1.340 0.471 -2.820; H -2.253 1.998 -2.762; H -1.301 3.834 -1.446; H -0.029 3.449 -0.262; H -1.669 2.838 -0.020; H 1.366 2.546 -1.937; H 0.819 1.182 -2.917; H 0.181 2.829 -3.230"}}, {"species": "dmae", "name": "2-dimethylaminoethoxyl radical", "formula": "C4H10NO", "smiles": "CN(C)CC[O]", "spin": "doublet", "⟨S²⟩_in_ωB97M-V": 0.758}], "run_times": ["search over shapes, conformers and spins, with the learned potential OrbMol-v2, 3 runs (16 to 49 atoms): 62 to 297 s each on 4 vCPUs (AMD EPYC, Intel Xeon).", "PBE0-D3(BJ) relaxations and vibrations, in the DFT code (49 atoms): 472 s on 32 vCPUs (AMD EPYC).", "single points in four functionals, with PBE0's charges and bond orders, in the DFT code (49 atoms): 251 s on 32 vCPUs (AMD EPYC).", "PBE0-D3(BJ) relaxations and vibrations, in the DFT code (33 atoms): 500 s on 16 vCPUs (AMD EPYC).", "single points in four functionals, with PBE0's charges and bond orders, in the DFT code (33 atoms): 138 s on 16 vCPUs (AMD EPYC).", "PBE0-D3(BJ) relaxations and vibrations, in the DFT code (16 atoms): 90 s on 4 vCPUs (AMD EPYC).", "single points in four functionals, with PBE0's charges and bond orders, in the DFT code (16 atoms): 119 s on 4 vCPUs (AMD EPYC).", "PBE0 single points without and with spin–orbit coupling, in the DFT code, 2 runs (33 to 49 atoms): 36 to 90 s each on 16 vCPUs (AMD EPYC).", "PBE0 single points without and with spin–orbit coupling, in the DFT code (16 atoms): 62 s on 4 vCPUs (AMD EPYC).", "PBE0-D3(BJ) single points of the two unrelaxed fragments, in the DFT code (33 atoms): 9 s on 16 vCPUs (AMD EPYC)."]}